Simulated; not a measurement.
{"formula": "Ho2Ni2Pb", "space_group": "Cmmm", "property": "electric field gradients and quadrupole couplings", "method": {"name": "r²SCAN", "program": "our DFT code", "known_error": "In our tests on 74 crystals, 83 quadrupole couplings of various elements lay typically 10% from the measured ones, and within 25% four times in five, though small ones can be far off."}, "notes": ["The gradients are for atoms at rest. Vzz is the tensor's principal value of largest size. A coupling is the size of eQVzz/h, for the isotope's tabulated quadrupole moment Q (Stone, IAEA, INDC(NDS)-0833, 2021).", "Spin–orbit coupling is left out, which can move the gradients at and beside Pb. In our tests it moved some heavy elements' by next to nothing, and Bi's in Bi₂Se₃ by over half.", "The gradient at Ni is less sure than the known error says. In our repeats of gradients over 0.3 × 10²¹ V/m² that passed our other checks, our DFT code's and VASP's sizes differed by over a quarter at 17 of 48 sites of Ni and 12 of 44 of Ir, against 4% of all others.", "We haven't compared a gradient at Pb with measurement, so the known error doesn't cover it.", "In our tests on five metals of lanthanides with 4f in the core, each relaxed in both codes, our DFT code's and VASP's gradients at atoms other than the lanthanide and Pt differed by up to a quarter, and small ones and their asymmetries by more.", "Any hyperfine field from the 4f moments of Ho is left out.", "The remaining notes are on the crystal's structure and ground state.", "Ho is calculated as trivalent, with its 4f electrons held in the core, so their moment and levels are left out. Its PAW file is pslibrary's, regenerated with an added f projector that was set by agreement with VASP.", "The ground state's values with spin–orbit coupling are our DFT code's without it, plus the changes that VASP finds in r²SCAN, since our DFT code can't add it with our PAW files that hold 4f electrons in the core."], "caution": "Some of these results are doubtful; see the notes after them.", "values": {"sites": {"Ho": {"Vzz_1e21_V_per_m2": null}, "Ni": {"Vzz_1e21_V_per_m2": 6.48, "asymmetry": 0.07, "Vzz_axis": "along c", "isotope": "61Ni", "quadrupole_coupling_size_MHz": 25.4, "highest_NQR_line_MHz": 12.7}, "Pb": {"Vzz_1e21_V_per_m2": -24.6, "asymmetry": 0.66}}}, "structure": {"cell": {"a": 3.942, "b": 14.102, "c": 3.645}, "sites": [["Ho", "4i", 0, 0.1405, 0], ["Ni", "4j", 0, 0.2991, 0.5], ["Pb", "2c", 0.5, 0, 0.5]], "relaxed_in": "r²SCAN", "starting_structure": "a calculated one from the Materials Project"}, "ground_state": {"method": "r²SCAN", "program": "our DFT code", "energy_above_hull_meV_per_atom": 0, "magnetic_order_without_4f_moments": "none"}, "notes_on_the_results": {"notes": ["In 10²¹ V/m², Vzz comes out as −5.31 (asymmetry 0.34) at Ho. That isn't given as a value, since the 4f electrons are frozen as a round shell, which leaves out their own gradient.", "By Löwdin's projections, Ni's d orbitals hold 8.90 electrons, and dxy + dx²−y² − (dxz + dyz)/2 − dz² is +0.02, with z along the axis of Vzz. These counts move charge from anions to cations, so they compare only between sites with like neighbours, and to about 0.03 electron. A positive imbalance makes Vzz more positive, but uneven p orbitals, which aren't counted, often outweigh it.", "At Pb, a coarser mesh of k-points may change the gradient by up to a quarter, or by 0.04 × 10²¹ V/m² where it is small.", "The remaining notes are on the crystal's structure and ground state.", "Learned potentials relaxed some other structures of this formula and put them higher, and DFT didn't calculate them, so one may still be lower."]}, "run_times": {"this_property": ["Our DFT code, r²SCAN single point with electric field gradients (5 atoms, 4,116 k-points): 25 s on 16 vCPUs (AMD EPYC).", "Our DFT code, r²SCAN single point with electric field gradients (5 atoms, 1,872 k-points): 40 s on 4 vCPUs (AMD EPYC).", "Our DFT code, r²SCAN single point (5 atoms, 880 k-points): 21 s on 4 vCPUs (AMD EPYC).", "Together these used 11 vCPU-minutes."]}}